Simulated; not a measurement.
{"formula": "Tl2CdSnSe4", "space_group": "I-42m", "property": "an insulator's quasiparticle gap, as photoemission measures it", "method": {"name": "G₀W₀, starting from the crystal as relaxed in r²SCAN+rVV10", "program": "dft", "settings": {"start": "PBE"}, "as_run": ["G₀W₀ from PBE, by the DFT code, on the structure that r²SCAN+rVV10 relaxed in the DFT code, with the screening's full dependence on frequency and without spin–orbit coupling or phonons."], "by_quantity": ["band gap, least direct gap: G₀W₀ from PBE"], "in_general": "One step of many-body perturbation theory corrects a starting functional's band edges for screened exchange and correlation. Excitons, phonons and spin–orbit coupling, which usually lower absorption edges, are left out. Started from r²SCAN it averaged 0.1 eV above 24 simple solids' measured gaps, and started from HSE06 0.3, scattering by 0.2. From r²SCAN, shallow filled d levels left gaps too narrow, by 1.4 eV in CuCl and 0.5 in ZnO, probably partly because our basis is incomplete. The DFT code calculates the quasiparticle levels. Our own scripts extrapolate them in plane waves and k-points, interpolate the corrections onto the crystal's denser bands, and for heavy atoms may estimate spin–orbit coupling from its effect in r²SCAN.", "caveats": ["One step of GW depends on its start. From PBE it usually leaves gaps too narrow, most with shallow filled d levels, or where it more than doubles PBE's gap."]}, "notes": ["G₀W₀ from PBE, by the DFT code, on the structure that r²SCAN+rVV10 relaxed in the DFT code, with the screening's full dependence on frequency and without spin–orbit coupling or phonons."], "structure": {"cell": {"a": 8.045, "c": 6.885}, "sites": [["Tl", "4c", 0, 0.5, 0], ["Cd", "2a", 0, 0, 0], ["Sn", "2b", 0, 0, 0.5], ["Se", "8i", 0.1739, 0.1739, 0.2655]], "relaxed_in": "r²SCAN+rVV10", "starting_structure": "a calculated one, made by putting other elements into a structure from the Materials Project or the Crystallography Open Database and relaxing it with the learned potential PET-OMat"}, "values": {"band_gap_by_G₀W₀_from_PBE_in_eV": 1.37, "least_direct_gap_by_G₀W₀_from_PBE_in_eV": 1.37, "excess_of_the_least_direct_gap_over_the_band_gap_by_G₀W₀_from_PBE_in_eV": 0}, "notes_on_the_results": {"notes": ["Band gap by G₀W₀: 1.37 eV, direct, at the zone-boundary point k = (1, 0, 0). Here k is in the reciprocal axes of the conventional cell.", "In PBE, G₀W₀'s two edge states lie 0.59 eV apart. With bare exact exchange in place of PBE's exchange and correlation they would lie 5.4 eV apart, so screening takes back 4.0 eV. The quasiparticles' weights Z are 0.76 at the top and 0.79 at the bottom.", "Convergence: 64 k-points, with the screening and the empty bands cut off at 100 eV, give an unconverged 1.15 eV. Extrapolating the mesh, from 32 and 64 points, changes that by −0.02 eV. Extrapolating the basis, by runs with harder PAW files and cutoffs of up to 260 eV on a coarser mesh, and by a remainder that is fitted to higher cutoffs in small cells, changes it by +0.25 eV. The numerical error is about ±0.06 eV, mostly from the basis.", "Spin–orbit coupling narrows r²SCAN's gap by 0.23 eV."], "on_the_method": {"caveats": ["The numerical error is about ±0.06 eV, mostly from the basis."], "uncertainty_of_the_calculation": {"band gap": "0.06 eV"}}}, "run_times": {"this_calculation": ["G₀W₀@PBE quasiparticle energies with their ground state, 4 runs (8 atoms): from 61 s (4 k-points, 568 bands, 100 eV screening cutoff) to 6.7 min (32 k-points, 568 bands, 100 eV screening cutoff) on 4 vCPUs (AMD EPYC), summing to 15 min.", "G₀W₀@PBE quasiparticle energies with their ground state, 2 runs (8 atoms): 8.0 min (4 k-points, 2,195 bands, 260 eV screening cutoff) and 10 min (4×4×4 k-mesh, 568 bands, 100 eV screening cutoff) on 16 vCPUs (AMD EPYC).", "r²SCAN single point, 2 runs (8 atoms): 10 s (45 k-points) and 12 s (192 k-points) on 4 vCPUs (AMD EPYC).", "r²SCAN single point with band energies, 2 runs (8 atoms, 5×5×5 k-mesh): 12 s (bands at 3 k-points) and 16 s (bands at 59 k-points) on 4 vCPUs (AMD EPYC).", "r²SCAN+SOC single point with band energies (8 atoms, 4×4×4 k-mesh, with a search for the band edges over many further k-points): 25 s on 16 vCPUs (AMD EPYC).", "Together these used 6.0 vCPU-hours."]}}